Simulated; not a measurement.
{"formula": "TiMnRh2", "space_group": "P4/mmm", "property": "Bader charges", "method": {"name": "r²SCAN, with Bader's analysis of the density", "program": "our DFT code", "known_error": "In our tests on over 100 crystals, our DFT code's and VASP's mean charges of an element differed by 0.01 e in the median, and by about 0.3 e at most, in perchlorates, where our DFT code's match a calculation with all the electrons."}, "notes": ["A Bader charge is not an oxidation state: in a salt it's usually smaller, and in an alloy it also counts how the atoms share the space.", "Our own script averages the atoms' charges, and gives any maximum of the density on a bond between two like atoms of a non-metal or metalloid to those atoms.", "Electrons between the atoms, as in an electride, count as an atom's unless the density has a maximum there.", "The remaining notes are on the crystal's structure and ground state.", "r²SCAN can give a metal moments that are too large, or that the real one lacks, and can choose the wrong order."], "caution": "The crystal's structure or ground state is in some doubt; see the notes after the results.", "values": {"mean_charges_e": {"Ti": 1.53, "Mn": 0.76, "Rh": -1.14}, "mean_basin_volumes_Å3": {"Ti": 9.0, "Mn": 11.2, "Rh": 18.9}}, "structure": {"cell": {"a": 3.097, "c": 6.037}, "sites": [["Ti", "1a", 0, 0, 0], ["Mn", "1b", 0, 0, 0.5], ["Rh", "2h", 0.5, 0.5, 0.2416]], "relaxed_in": "r²SCAN", "starting_structure": "a calculated one from the Open Quantum Materials Database"}, "ground_state": {"method": "r²SCAN", "program": "our DFT code", "energy_above_hull_meV_per_atom": 7, "magnetic_order": "antiferromagnetic", "kind_of_order_is_decided_in_this_method": false}, "notes_on_the_results": {"notes": ["The remaining notes are on the crystal's structure and ground state.", "The crystal lies 7 meV per atom above another structure of this formula, one from the Materials Project in space group Fm-3m.", "The magnetic order is undecided, since the lowest states are too close to rank with confidence."]}, "run_times": {"this_property": ["Our DFT code, r²SCAN single point with Bader charges (8 atoms, 1,800 k-points, spin-polarised): 26 s on 16 vCPUs (AMD EPYC)."]}}